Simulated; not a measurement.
{"material": "rutile TiO₂ with 2 Ga for Ti and 1 O vacancy in 8 formula units, in the lowest arrangement found, as a (110) film clamped to the lattice of SnO₂", "wanted": "its permittivity, soft modes and gap, as a capacitor's dielectric", "series": ["rutile TiO₂ with 2 M for Ti and 1 O vacancy in 8 formula units, in the lowest arrangement found, as a (110) film clamped to the lattice of SnO₂: M changes", "rutile TiO₂ with 2 Ga for Ti and 1 O vacancy in 8 formula units, in the lowest arrangement found, as a (110) film clamped to the lattice of an electrode: the electrode changes", "rutile TiO₂ with 2 Ga for Ti and 1 O vacancy in 8 formula units, in the lowest arrangement found, as a (hkl) film clamped to the lattice of SnO₂: the film's plane changes"], "method": "Plane-wave PAW DFT in VASP 6.6.1 (a patched build, r10), at 0 K and without spin, in a neutral periodic cell, Ti₆Ga₂O₁₅. It has a cutoff of 600 eV, mostly the GW potentials, a correction for Pulay stress, and 16 k-points, moved a quarter of a step off Γ. The learned potential PET-MAD relaxed all 16 distinct arrangements of the added and missing atoms, and the film keeps the stress-free cell's. It then searched for distortions from 33 shaken starts, and PBEsol relaxed its lowest 3 minima and went on from the lowest. The arrangements had two searches, of which the second and longer favoured symmetric ones, and replaced the first only if PBEsol put it 3 meV per formula unit lower. As the cell repeats, its added Ga atoms form endless rows of sites under 4.7 Å apart. Each functional relaxed the atoms and the lattice itself, and went on downhill wherever a vibration at Γ was unstable, alone or with a strain, whose stiffness was taken from the learned potential. So only distortions with this cell's period were tried. The film is a bulk cell with no surfaces, which can stretch and shear out of its plane. Its strain is counted from the stress-free cell's lattice in the same functional, with the shear that its dopants' order gives it, and is positive in tension. The electrode gives only its lattice, which is relaxed in that functional without spin. The misfit is between the two crystals' lattices, each averaged to its ideal phase's symmetry. Force constants are by central differences: along all 66 directions in PBEsol, and along the soft and polar ones (19 in r²SCAN+rVV10 and 13 in the LDA) in the others, with PBEsol's between the rest. Optical permittivities and Born charges are by perturbation theory, which VASP doesn't have for meta-GGAs. So each permittivity that is labelled r²SCAN+rVV10 has that functional's structure and forces, but PBEsol's optical part and Born charges on that structure. For fields of 1 MV/cm, the atoms are relaxed at fixed strain under the field's forces on their zero-field Born charges, with the symmetry that the field leaves. Gaps are on a finer mesh through Γ. A hybrid's is for the r²SCAN+rVV10 structure, as PBEsol's gap there plus the hybrid's change from it on a coarse mesh. The dielectric-dependent hybrid is PBE0 with its share of exact exchange set to 1 over PBEsol's mean optical permittivity there. In r²SCAN+rVV10 the force on an atom of Ga has a numerical ripple as it crosses the real-space grid. That was measured by sliding the whole crystal rigidly, at one k-point, and taken off the force constants, though some of it remains in the structure and in the values in a field. ", "definitions": "Permittivities are relative and at fixed strain, for one domain with classical ions at 0 K, and have no part from moving walls, hopping defects or carriers. a, b and c are the conventional axes of the ideal rutile structure, as this cell deforms them. Where it shears them, values along a, b and c are along the three perpendicular directions that lie nearest to them. A mean is a third of the trace. A numerical range is for every force constant being 0.1 eV/Å² stiffer or softer, and a permittivity is given as over a value where a direction that carries a dipole is too flat to resolve. The permittivity between two fields is the change in electric displacement over the change in field, each applied to the relaxed cell. An axis's soft mode is the lowest transverse vibration that gives at least a tenth of the ions' permittivity along it, or else the one that gives most. Where several give about a tenth, a slight change in the forces can change which that is. Even with no strain, a film's plane can split equal vibrations, and so their share. A negative frequency is an imaginary one. A polar distortion is one that allows a polarisation which the ions on their ideal sites wouldn't, and may be only a dopant's off-centring. Shifts are from the nearest ideal sites, less the anions' mean shift. Their polarisation has no part from the electrons, and includes that of the atoms that move around a dopant or vacancy, which isn't ferroelectricity. Space groups hold within 0.012 Å, and coordinations are Hoppe's effective ones. A cell's framework is the bonds of the cations on Ti's sites, up to 1.3 times each one's mean length. The cell counts as its phase while it keeps most of the ideal framework's bonds, gains few others, and keeps roughly its shape, so it may be tilted, distorted, or rebuilt around a dopant.", "known_errors": ["Against measurements, where the first method is judged by marks that were set beforehand. In these checks alone, a cell with any polar distortion counts as having a 1/ε of 0, since none of the measured crystals is ferroelectric.", "1/ε of rutile, anatase, SnO₂ and GeO₂ at room temperature, in r²SCAN+rVV10, PBEsol and the LDA: 7 values are off by a mean 27%, 31% and 21%, or with signs −23%, −31% and −19% (mark 20%). That misses.", "1/ε of rutile, titanates and BaZrO₃ under 50 K, in r²SCAN+rVV10, PBEsol and the LDA: 6 values are off by a mean 32%, 49% and 31%, or with signs −27%, −49% and −2.7% (mark 20%). That misses.", "1/ε between undoped oxides or their axes, in r²SCAN+rVV10, PBEsol and the LDA: 20 changes are off by 23%, 24% and 26% of their mean size (mark 50%); the sign is right in 20, 20 and 20 of 20 (mark 80%). That passes. Scored again afterwards, with each polar cell's own permittivity: 20 changes are off by 24%, 26% and 26% of their mean size; the sign is right in 20, 19 and 20 of 20.", "1/ε with doping or alloying, in rutile, perovskites and MgO, where Al in rutile has only a sign, in r²SCAN+rVV10, PBEsol and the LDA: 7 changes are off by 132%, 122% and 136% of their mean size (mark 50%); the sign is right in 8, 5 and 7 of 10 (mark 80%). That misses. Scored again afterwards, with each polar cell's own permittivity: 7 changes are off by 62%, 72% and 63% of their mean size; the sign is right in 8, 6 and 7 of 10.", "Anatase's soft mode under strain, with no measurement on strained rutile, in r²SCAN+rVV10, PBEsol and the LDA: 3 changes are off by 113%, 121% and 62% of their mean size (mark 50%); the sign is right in 3, 3 and 3 of 3 (mark 100%). That misses.", "SrTiO₃'s permittivity between ±1 MV/cm at room temperature, from a fit that is probably extrapolated, and which of two directions in rutile a field lowers more, in r²SCAN+rVV10, PBEsol and the LDA: 1 value is off by 39%, 54% and 17%, or with signs 39%, 54% and 17% (mark 30%); the sign is right in 1, 1 and 1 of 1 (mark 100%). That misses.", "Undoped oxides' soft modes at room temperature, in r²SCAN+rVV10, PBEsol and the LDA: 11 values are off by a mean 17%, 27% and 15%, or with signs −14%, −27% and −9% (mark 15%). That misses.", "Lattice constants from rutile to RuO₂, IrO₂ and SnO₂, in r²SCAN+rVV10, PBEsol and the LDA: 6 changes are off by 10%, 17% and 16% of their mean size (mark 20%); the sign is right in 6, 6 and 6 of 6 (mark 100%). That passes.", "Undoped oxides' lattice constants at room temperature, in r²SCAN+rVV10, PBEsol and the LDA: 12 values are off by a mean 0.2%, 0.3% and 1.2%, or with signs −0.2%, −0.3% and −1.2% (mark 0.5%). That passes.", "Undoped oxides' optical permittivity, which for the first method is PBEsol's on its structure, in r²SCAN+rVV10, PBEsol and the LDA: 7 values are off by a mean 15%, 16% and 15%, or with signs 15%, 16% and 15% (mark 10%). That misses.", "Undoped oxides' gaps, mostly optical ones, in HSE06, the dielectric-dependent hybrid, r²SCAN+rVV10, PBEsol and the LDA: 18 values are off by a mean 8%, 6%, 29%, 42% and 40%, or with signs −2.6%, 3.0%, −29%, −42% and −40% (mark 10%); 11 changes are off by 38%, 20%, 38%, 48% and 43% of their mean size (mark 50%); the sign is right in 10, 11, 10, 9 and 10 of 11 (mark 80%). That passes.", "Undoped rutile TiO₂ is much too soft here. Its permittivity in r²SCAN+rVV10 is about 270 along a and 440 along c, against a measured 90 and 167 at room temperature, and 115 and 251 at 4 K (Samara and Peercy). So it probably turns polar too readily with strain or dopants. In PBEsol even the stress-free crystal distorts, by its vibration at (½, ½, ¼), which the real one doesn't.", "A ferroelectric cell's permittivity is that of one frozen domain. So a dopant or strain that makes it more polar can lower it here, and yet raise it at room temperature, by bringing the Curie point nearer. No such permittivity has a check against measurements.", "A finer k-mesh moved a soft mode's force constant by up to 0.1 eV/Å² in rutile, anatase and SrTiO₃, which is about 3% of a permittivity of 100, and 30% of one of 1,000. Equivalent axes can differ by as much. Four cases were repeated whole on finer meshes, which moved their gaps by under 1%.", "In the first 63 repeats in Quantum ESPRESSO, with other potentials, PBEsol's 1/ε differed by a median 3%. Soft crystals differed more: KTaO₃'s permittivity was about 330 here and 2,500 there, and BaO's 109 and 75.", "A doped cell is one arrangement, and not an average over them. So the arrangement, and the cell's shape, can decide the sign of a change, and of a trend with the share.", "The learned potential slightly favours polar forms. Of the first 135 cells that were searched again from another seed, two ended lower, by 1 and 4 meV per formula unit. "], "doubts": ["Some of these results are doubtful; see the notes after them."], "static_permittivity_normal_to_the_film": {"r²SCAN+rVV10": 33.7, "PBEsol": 35.0, "LDA": 32.4}, "static_permittivity_along_a_b_c": {"r²SCAN+rVV10": [37.8, 34.3, 42.0], "PBEsol": [38.3, 35.0, 41.2], "LDA": [48.8, 41.9, 40.7]}, "mean_static_permittivity": {"r²SCAN+rVV10": 38.1, "PBEsol": 38.2, "LDA": 43.8}, "principal_static_permittivities": {"r²SCAN+rVV10": [33.0, 38.7, 42.4], "PBEsol": [34.1, 38.9, 41.5], "LDA": [31.8, 39.1, 60.6]}, "optical_permittivity_along_a_b_c": {"PBEsol on the r²SCAN+rVV10 structure": [5.83, 5.69, 6.39], "PBEsol": [5.77, 5.63, 6.31], "LDA": [5.91, 5.77, 6.42]}, "normal to the film": {"static_permittivity's_numerical_range": {"r²SCAN+rVV10": [33.1, 34.3], "PBEsol": [34.3, 35.8], "LDA": [31.8, 33.0]}, "permittivity_between_fields_of_±1_MV_per_cm": {"r²SCAN+rVV10": 33.5, "PBEsol": 34.7, "LDA": 32.3}, "polarisation_gained_in_each_field_uC_per_cm2": {"r²SCAN+rVV10": [2.88, 2.87], "PBEsol": [2.99, 2.98], "LDA": [2.78, 2.76]}, "energy_stored_in_each_field_J_per_cm3": {"r²SCAN+rVV10": [1.43, 1.43], "PBEsol": [1.48, 1.48], "LDA": [1.39, 1.38]}}, "soft_mode_along_a_b_c_per_cm": {"r²SCAN+rVV10": [75, 120, 75], "PBEsol": [79, 113, 79], "LDA": [67, 67, 67]}, "its_share_of_the_ions'_permittivity": {"r²SCAN+rVV10": [0.1, 0.16, 0.17], "PBEsol": [0.1, 0.15, 0.12], "LDA": [0.33, 0.22, 0.13]}, "the_cell's_lowest_and_highest_optical_vibration_per_cm": {"PBEsol": [79, 805]}, "gap_eV": {"r²SCAN+rVV10": 2.65, "PBEsol": 2.27, "LDA": 2.26, "HSE06": 3.93, "dielectric-dependent hybrid": 3.86}, "dielectric-dependent_hybrid's_share_of_exact_exchange": 0.167, "space_group": {"r²SCAN+rVV10": "P1, with a polar distortion", "PBEsol": "P1, with a polar distortion", "LDA": "P1, with a polar distortion"}, "a_b_c_A": {"r²SCAN+rVV10": [4.584, 4.543, 3.201], "PBEsol": [4.589, 4.55, 3.212], "LDA": [4.544, 4.498, 3.192]}, "angles_deg": {"r²SCAN+rVV10": [90.0, 90.0, 92.8], "PBEsol": [90.0, 90.1, 93.0], "LDA": [90.1, 90.1, 93.3]}, "volume_per_formula_unit_A3": {"r²SCAN+rVV10": 33.29, "PBEsol": 33.48, "LDA": 32.57}, "mean_polar_shift_of_Ti_along_a_b_c_A": {"r²SCAN+rVV10": [-0.041, 0.138, 0.037], "PBEsol": [-0.046, 0.146, 0.046], "LDA": [-0.028, 0.132, 0.057]}, "polarisation_of_the_ions'_shifts_by_formal_charges_uC_per_cm2": {"r²SCAN+rVV10": 25.7, "PBEsol": 27.8, "LDA": 27.2}, "as_a_film": {"normal_along_a_b_c": [0.7, 0.71, 0.0], "electrode's_a_c_A": {"r²SCAN+rVV10": [4.747, 3.201], "PBEsol": [4.769, 3.211], "LDA": [4.724, 3.192]}, "strain_of_a_c_that_sets_the_plane_percent": {"r²SCAN+rVV10": [3.64, 7.64], "PBEsol": [3.81, 8.21], "LDA": [3.85, 8.36]}, "mean_stress_in_the_plane_GPa": {"r²SCAN+rVV10": 13.3, "PBEsol": 12.5, "LDA": 14.3}, "energy_over_the_stress-free_cell_meV_per_formula_unit": {"r²SCAN+rVV10": 209.2, "PBEsol": 205.5, "LDA": 234.9}}, "what_explains_them_in_r²SCAN+rVV10": {"by_element": {"Ga": {"mean_bond_A": 1.924, "shortest_bond_A": 1.879, "coordination": 4.4, "largest_shift_A": 0.62, "mean_PBEsol_born_charge_along_a_b_c_e": [3.26, 3.19, 3.85]}, "Ti": {"mean_bond_A": 1.927, "shortest_bond_A": 1.754, "coordination": 4.8, "largest_shift_A": 0.41, "mean_PBEsol_born_charge_along_a_b_c_e": [5.43, 5.25, 5.81]}, "O": {"largest_shift_A": 0.4, "mean_PBEsol_born_charge_along_a_b_c_e": [-2.6, -2.53, -2.84]}}, "framework's_bonds": {"ideal": 45, "lost": 3, "new": 0}, "cations_on_the_sites_beside_each_anion_vacancy": ["Ga Ga Ti"], "valence_edge": {"over_the_mean_potential_at_the_oxygen_cores_eV": 122.49, "elements'_shares": {"O": 0.98}}, "conduction_edge": {"over_the_mean_potential_at_the_oxygen_cores_eV": 125.14, "elements'_shares": {"Ti": 0.9, "O": 0.07}}}, "changes": {"from": "rutile TiO₂ with 2 Ga for Ti and 1 O vacancy in 8 formula units, in the lowest arrangement found, as a (110) film at 0% biaxial strain", "1000 over the static permittivity normal to the film": {"r²SCAN+rVV10": 17.8, "PBEsol": 18.4, "LDA": 18.3, "methods_agree_on_the_sign": "yes"}, "1000 over the mean static permittivity": {"r²SCAN+rVV10": 20.8, "PBEsol": 15.6, "LDA": 13.0, "methods_agree_on_the_sign": "yes"}, "the permittivity between fields of ±1 MV/cm normal to the film": {"r²SCAN+rVV10": -54.9, "PBEsol": -67.3, "LDA": -47.0, "methods_agree_on_the_sign": "yes"}, "the gap, in eV": {"r²SCAN+rVV10": 0.2, "PBEsol": 0.2, "LDA": 0.23, "HSE06": 0.24, "dielectric-dependent hybrid": 0.32, "methods_agree_on_the_sign": "yes"}}, "r²SCAN+rVV10_structure": {"cell_A": [[4.493, 4.412, -0.015], [4.671, -4.672, 0.0], [-4.594, 0.118, -6.395]], "fractional_positions": {"Ga": "0.3764 0.8909 0.7179; 0.9083 0.9397 0.9644", "Ti": "0.1348 0.6237 0.2585; 0.8927 0.3518 0.7810; 0.2548 0.2365 0.4754; 0.6765 0.1157 0.2956; 0.7483 0.6981 0.4806; 0.4782 0.5170 0.9534", "O": "0.3827 0.2040 0.7520; 0.3661 0.5837 0.7374; 0.0538 0.7773 0.4944; 0.4510 0.7771 0.4856; 0.1516 0.3707 0.2936; 0.1125 0.9534 0.2242; 0.2031 0.5096 0.0061; 0.9069 0.0907 0.8032; 0.8591 0.6617 0.7317; 0.5689 0.2281 0.5089; 0.9644 0.2313 0.5167; 0.6434 0.4156 0.2830; 0.6293 0.9999 0.9949; 0.6212 0.8102 0.2354; 0.8110 0.5133 0.0061"}}, "notes_on_the_results": {"doubts": ["The dopants have one of several orientations to the film, the same at every strain. In the stress-free cell, PBEsol's permittivity is 97.8 normal to this plane, and 97.8 to 125 over the planes that are equivalent without dopants or distortions.", "Since the film keeps the shear of its dopants' order, lengths in its plane differ by up to 1.6% in r²SCAN+rVV10 from those of an unsheared film on that electrode, whose permittivity could differ by tens of percent.", "In r²SCAN+rVV10, PBEsol and the LDA the cell is polar, so its permittivity may be a frozen ferroelectric's, and far from that at room temperature."]}, "run_times": ["a search with the learned potential PET-MAD, 3 runs (12 to 23 atoms): 35 to 176 s each on 16 vCPUs (AMD EPYC, Intel Xeon).", "a search with the learned potential PET-MAD (23 atoms): 175 s on 32 vCPUs (AMD EPYC).", "PBEsol relaxation in VASP, 13 runs (12 to 23 atoms): 170 to 1,105 s each on 16 vCPUs (AMD EPYC, Intel Xeon).", "PBEsol forces on displaced atoms in VASP, 20 runs (23 atoms): 584 to 1,460 s each on 16 vCPUs (AMD EPYC, Intel Xeon).", "r²SCAN+rVV10 relaxation in VASP, 5 runs (12 to 23 atoms): 706 to 2,381 s each on 16 vCPUs (AMD EPYC).", "PBEsol permittivity and Born charges by perturbation theory in VASP, 4 runs (23 atoms): 816 to 1,377 s each on 16 vCPUs (AMD EPYC, Intel Xeon).", "r²SCAN+rVV10 forces on displaced atoms in VASP, 21 runs (23 atoms): 464 to 1,245 s each on 16 vCPUs (AMD EPYC, Intel Xeon).", "r²SCAN+rVV10 forces on a crystal that slides across the grid in VASP, 5 runs (23 atoms): 519 to 1,177 s each on 16 vCPUs (AMD EPYC, Intel Xeon).", "r²SCAN+rVV10 relaxation under constant forces in VASP, 6 runs (23 atoms): 1,365 to 1,946 s each on 16 vCPUs (AMD EPYC).", "PBEsol relaxation under constant forces in VASP, 4 runs (23 atoms): 235 to 706 s each on 16 vCPUs (AMD EPYC, Intel Xeon).", "LDA relaxation in VASP, 3 runs (12 to 23 atoms): 533 to 656 s each on 16 vCPUs (AMD EPYC).", "LDA forces on displaced atoms in VASP, 4 runs (23 atoms): 391 to 1,053 s each on 16 vCPUs (AMD EPYC, Intel Xeon).", "LDA permittivity and Born charges by perturbation theory in VASP, 2 runs (23 atoms): 772 to 1,215 s each on 16 vCPUs (AMD EPYC).", "LDA relaxation under constant forces in VASP, 4 runs (23 atoms): 279 to 398 s each on 16 vCPUs (AMD EPYC).", "r²SCAN+rVV10 levels on a fine mesh in VASP (23 atoms): 604 s on 16 vCPUs (AMD EPYC).", "PBEsol levels on a fine mesh in VASP, 3 runs (23 atoms): 160 to 256 s each on 16 vCPUs (AMD EPYC, Intel Xeon).", "LDA levels on a fine mesh in VASP (23 atoms): 240 s on 16 vCPUs (AMD EPYC).", "HSE06 single point in VASP, 2 runs (23 atoms): 412 to 617 s each on 32 vCPUs (AMD EPYC, Intel Xeon).", "dielectric-dependent hybrid single point in VASP (23 atoms): 631 s on 32 vCPUs (AMD EPYC)."]}